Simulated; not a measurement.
{"formula": "Ni3Cu", "space_group": "Pm-3m", "property": "magnetocrystalline anisotropy and orbital moments", "method": {"name": "r²SCAN with spin–orbit coupling, by second variation with a local stand-in for r²SCAN's exchange–correlation kernel in the spins' response", "program": "dft", "known_error": "We haven't tested its orbital moments against measurements."}, "notes": ["Orbital moments are means over a site's atoms, within atomic spheres, in second variation, and positive where parallel to the atom's spin.", "The finest k-mesh has 864 points, with 37 empty bands and a smearing of 0.1 eV.", "The remaining notes are on the crystal's structure and ground state.", "r²SCAN can give a metal moments that are too large, or that the real one lacks, and can choose the wrong order."], "caution": "The crystal's structure or ground state is in some doubt; see the notes after the results.", "values": {"anisotropy_constant_MJ_per_m3": null, "spin_magnetisation_T": 0.47, "orbital_moments_μB": {"spins along a": {"Ni": 0.044, "Cu": 0.002}}}, "structure": {"cell": {"a": 3.497}, "sites": [["Ni", "3c", 0, 0.5, 0.5], ["Cu", "1a", 0, 0, 0]], "relaxed_in": "r²SCAN", "starting_structure": "an ordered model of a disordered alloy, made by putting other elements into a structure from the Materials Project or the Crystallography Open Database and relaxing it with the learned potential PET-OMat"}, "ground_state": {"method": "r²SCAN", "program": "dft", "energy_above_hull_meV_per_atom": 54, "magnetic_order": "ferromagnetic"}, "notes_on_the_results": {"notes": ["Spin–orbit coupling is added to the collinear state by second variation. In r²SCAN the spin moments within atomic spheres are Ni 0.62 μB.", "The crystal and its order are cubic, so to second order in the coupling no direction is favoured. The fourth-order constant that is left isn't calculated. In a metal it is usually some hundredths of a MJ/m³, but can be much more where an atom has a large orbital moment.", "The remaining notes are on the crystal's structure and ground state.", "Another structure of this formula, one from Alexandria in space group R-3m, lies 28 meV per atom below the crystal."]}, "run_times": {"this_property": ["r²SCAN single point with force-theorem magnetic anisotropy (4 atoms, 864 k-points, spin-polarised): 11 s on 4 vCPUs (AMD EPYC)."]}}